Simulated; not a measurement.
{"material": "amorphous Si₈₁Ca₁₉ oxynitride with 57% N", "family": "silicate glasses and oxynitrides", "design": {"base": "Si", "second": "Ca", "second_percent": 19, "third": null, "third_percent": 0, "fourth": null, "fourth_percent": 0, "nitrogen": 57}, "nominal_atomic_percent": {"Ca": 7.89, "N": 33.33, "O": 25.15, "Si": 33.63}, "method": "The learned potential PET-MAD-S 1.6 cooled 6 melts of about 101 atoms (starting temperature 3600 to 4100 K) at 79 to 91 K/ps, with its pressure corrected to DFT's, to 45% of their starting temperature, and then to 300 K in a few ps. r²SCAN+rVV10 then relaxed each glass's atoms and volume at 0 K. Springs kept the hot anions from pairing. So fast a quench leaves more disorder than a real glass has, and the composition may really crystallise or unmix. VASP then calculated the cells in r²SCAN+rVV10 at one k-point, without spin. A cell counts as relaxed if no force is over 0.15 eV/Å. A learned potential proposes how the ions follow a strain or a field, and directions in which it slides are pinned. That can leave one cell's modulus a fifth too high. The moduli are Voigt's averages, an upper bound. Neighbours are counted within 1.32 times the cation's usual distance to its three nearest anions, and their means are over the cations. The mean bond length averages each kind of bond's median. The formation energy is from the elements' crystals and molecules, whose runs had their own cutoff and k-meshes, with no correction. The electrons' responses are plain r²SCAN's. The spectrum is of independent electrons on a finer mesh, with the empty bands raised by HSE06's shift. Tauc's line is fitted where α is 30,000 to 200,000 per cm, and no gap is given where it ends well below the cells' lowest transitions. The index is at 633 nm, from ε∞ in a finite field, with that spectrum's dispersion.", "check_against_measurements": {"summary": "Against measurements on dense films and bulk glasses of oxides and oxynitrides, this method's mean error, and its root-mean-square error in a change, were: density 1% low and 5% (45 cases); Young's modulus 18% low and 21% (29 cases); index 1% high and 3% (34 cases); dielectric constant κ 3% low and 37% (76 cases); Tauc gap 13% low and 23% (31 cases, and 1 with no value). Over amorphous materials of all sorts, they were 1% high and 2% for 50 bond lengths, and 1% high and 13% for 53 coordination numbers. No formation energy or thermal conductivity was compared.", "properties": {"density": {"bar": "met", "least_change_taken_as_resolved": "12%"}, "Young's modulus": {"bar": "missed, with an error in a change of 21% (23% among films), against a bar of 11% and 64% for predicting no change", "least_change_taken_as_resolved": "26%"}, "refractive index": {"bar": "missed, with an error in a change of 4.1% among films, against a bar of 3.5% and 19% for predicting no change", "least_change_taken_as_resolved": "7%"}, "dielectric constant κ": {"bar": "missed, with an error in a change of 37% (45% among films), against a bar of 15% and 90% for predicting no change", "least_change_taken_as_resolved": "57%"}, "Tauc gap": {"bar": "missed, with an error in a change of 23%, against a bar of 9% and 39% for predicting no change", "least_change_taken_as_resolved": "26%"}, "mean bond length": {"bar": "missed, with an error in a change of 2.7% among films, against a bar of 2% and 22% for predicting no change", "least_change_taken_as_resolved": "4%"}, "mean coordination number": {"bar": "missed, with an error in a change of 13% (15% among films), against a bar of 10% and 69% for predicting no change", "least_change_taken_as_resolved": "17%"}}}, "density_g_per_cm3": {"mean": 2.83, "standard_error": 0.037, "cells": 6}, "youngs_modulus_gpa": {"mean": 140.944, "standard_error": 9.451, "cells": 6}, "refractive_index": {"mean": 1.824, "standard_error": 0.017, "cells": 4}, "static_dielectric_constant": {"mean": 8.246, "standard_error": 0.381, "cells": 4}, "tauc_gap_ev": {"mean": 5.14, "standard_error": 0.072, "cells": 4}, "mean_coordination": {"mean": 4.401, "standard_error": 0.042, "cells": 6}, "mean_bond_length_angstrom": {"mean": 1.907, "standard_error": 0.009, "cells": 6}, "formation_energy_ev_per_atom": {"mean": -1.927, "standard_error": 0.005, "cells": 6}, "reuss_lower_bound_on_youngs_modulus_gpa": 126.274, "neighbours": {"Ca": {"N": {"number": 3.396, "median_distance_angstrom": 2.512}, "O": {"number": 2.75, "median_distance_angstrom": 2.439}}, "N": {"Ca": {"number": 0.807, "median_distance_angstrom": 2.512}, "Si": {"number": 2.594, "median_distance_angstrom": 1.728}}, "O": {"Ca": {"number": 0.863, "median_distance_angstrom": 2.439}, "Si": {"number": 1.895, "median_distance_angstrom": 1.651}}, "Si": {"N": {"number": 2.569, "median_distance_angstrom": 1.728}, "O": {"number": 1.422, "median_distance_angstrom": 1.651}}}, "spectrum": {"note": "Near and below the gap it includes the defect states that so fast a quench leaves.", "photon_energy_ev": [4.1, 4.6, 5.1, 5.6, 6.1, 6.6, 7.1, 7.6, 8.1], "epsilon_2": [0.0, 0.011, 0.055, 0.165, 0.423, 0.927, 1.446, 2.071, 2.482]}, "notes_on_the_results": {"remarks": ["HSE06's highest filled and lowest empty levels at Γ, which may be a defect's, lie 3.77, 4.58, 4.19, 4.59 eV apart in the cells. It puts the six levels on each side of the gap 0.96 eV further apart, on average, than r²SCAN does.", "Tauc's line is fitted to the cells' mean r²SCAN spectrum of independent electrons, raised by that much, where α is 30,000 to 200,000 cm⁻¹. α first reaches 10,000 cm⁻¹ at 5.30 eV and 100,000 cm⁻¹ at 6.40 eV.", "The cells' own indices are 1.855, 1.838, 1.777, 1.827, and those cells' mean density is 2.816 g/cm³."]}, "run_times": ["melt and quench on the learned potential PET-MAD-S 1.6 (with VASP's single points, to correct its pressure), 6 runs (99 to 104 atoms): 3,250 to 8,914 s each on 4 vCPUs (AMD EPYC, Intel Xeon).", "r²SCAN+rVV10 relaxation in VASP, 6 runs (99 to 104 atoms): 212 to 688 s each on 16 vCPUs (AMD EPYC, Intel Xeon).", "r²SCAN response to a field in VASP, 4 runs (101 to 104 atoms): 984 to 1,497 s each on 16 vCPUs (AMD EPYC, Intel Xeon).", "r²SCAN+rVV10 force constants in VASP, 4 runs (101 to 104 atoms): 544 to 842 s each on 16 vCPUs (AMD EPYC).", "r²SCAN+rVV10 elastic constants in VASP, 6 runs (99 to 104 atoms): 649 to 1,099 s each on 16 vCPUs (AMD EPYC).", "HSE06 levels in VASP, 4 runs (101 to 104 atoms): 145 to 212 s each on 16 vCPUs (AMD EPYC).", "r²SCAN optical spectrum in VASP, 4 runs (101 to 104 atoms): 595 to 949 s each on 16 vCPUs (AMD EPYC)."]}